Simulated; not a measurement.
{"formula": "Pr5Si2O8(SeO3)3F", "space_group": "P-1", "property": "point defect", "of": {"defect": "S on F's site"}, "method": {"name": "HSE06 supercell at one k-point, with the atoms held where r²SCAN left them after a search in PBEsol, and corrected for its size", "program": "VASP 6.6.1, with our DFT code for the band gap and the permittivities, and pydefect 0.10.1 for the correction"}, "notes": ["Charges from +3 to −1 were calculated, in a supercell of 112 atoms whose images lie 9.9 Å apart. There, at one mean-value k-point, away from Γ, VASP relaxed 16 defect structures with PBEsol, and then, with r²SCAN, the best at each charge that the defect held. A relaxation stops, often at its first step in the second functional, once it is predicted to gain under 4 meV more in the first or 8 meV in the second, and that gain is counted. One that runs out of steps may have up to 50 meV left. The size correction (after Kumagai and Oba) uses a static permittivity of 10.9 to 17.3 by axis.", "A real Pr ion may take a hole itself, and turn tetravalent, so a state or level that has holes on other atoms may not be real.", "The remaining notes are on the crystal's structure and ground state.", "Pr is calculated as trivalent, with its 4f electrons held in the core, so their moment and levels are left out. Its PAW file is pslibrary's, regenerated with an added f projector that was set by agreement with VASP.", "Pr's filled 4f level can really lie above the anions' bands, and narrow the gap greatly.", "The gap in r²SCAN is usually too narrow, unless a real 4f level lies inside it."], "caution": "Some of these results are doubtful; see the notes after them.", "structure": {"cell": {"a": 7.059, "b": 9.865, "c": 12.927, "alpha": 70.55, "beta": 76.87, "gamma": 69.47}, "sites": [["Pr", "2i", 0.0951, 0.1365, 0.3961], ["Pr", "2i", 0.298, 0.9738, 0.7365], ["Pr", "2i", 0.2983, 0.4185, 0.6228], ["Pr", "2i", 0.3107, 0.9197, 0.1441], ["Pr", "2i", 0.3524, 0.4701, 0.2605], ["Si", "2i", 0.1183, 0.7229, 0.3832], ["Si", "2i", 0.4779, 0.7941, 0.5287], ["Se", "2i", 0.0836, 0.6273, 0.8386], ["Se", "2i", 0.0869, 0.226, 0.8924], ["Se", "2i", 0.464, 0.2932, 0.0264], ["O", "2i", 0.0214, 0.9053, 0.3448], ["O", "2i", 0.0227, 0.0852, 0.8733], ["O", "2i", 0.0296, 0.6277, 0.3326], ["O", "2i", 0.0896, 0.6615, 0.5178], ["O", "2i", 0.0944, 0.8019, 0.7617], ["O", "2i", 0.0961, 0.3772, 0.2289], ["O", "2i", 0.143, 0.1614, 0.0221], ["O", "2i", 0.2456, 0.905, 0.526], ["O", "2i", 0.293, 0.5151, 0.78], ["O", "2i", 0.3224, 0.1947, 0.8112], ["O", "2i", 0.3542, 0.6904, 0.3185], ["O", "2i", 0.3626, 0.6732, 0.0881], ["O", "2i", 0.3778, 0.1703, 0.587], ["O", "2i", 0.4284, 0.1968, 0.3692], ["O", "2i", 0.4388, 0.692, 0.8711], ["O", "2i", 0.4537, 0.8987, 0.9499], ["O", "2i", 0.4916, 0.3879, 0.4418], ["F", "2i", 0.3468, 0.0482, 0.2565]], "relaxed_in": "r²SCAN", "starting_structure": "a calculated one from the Materials Project"}, "values": {"host_band_gap_eV": 5.58, "stable_charges": [3, 2, 1, -1], "further_charges_may_be_stable": true, "transition_levels": [{"charges": "+3/+2", "above_valence_band_eV": 1.6, "below_conduction_band_eV": 3.99}, {"charges": "+2/+1", "above_valence_band_eV": 2.02, "below_conduction_band_eV": 3.56}, {"charges": "+1/-1", "above_valence_band_eV": 2.46, "below_conduction_band_eV": 3.12}]}, "ground_state": {"method": "r²SCAN", "program": "our DFT code", "energy_above_hull_meV_per_atom": 0, "magnetic_order_without_4f_moments": "none"}, "notes_on_the_results": {"notes": ["VASP then ran HSE06 on five of the defect's structures and on the perfect cell, with the atoms held. Those are the states that were stable in r²SCAN or might become so, and the hybrid hasn't tested any other charge. The valence-band top is the perfect cell's highest level, moved by r²SCAN's step from its k-point to the true top, and the gap of 5.6 eV is HSE06's by our DFT code. The 4f electrons of Pr are held in the core, so any band edge, level or trapping that they would bring is left out.", "As the Fermi level rises through the gap, the defect's charge goes from +3 to +2, then +1, then −1. (+3/+2) lies 1.60 eV above the valence-band top and 3.99 eV below the conduction-band bottom. (+2/+1) lies 2.02 eV above the valence-band top and 3.56 eV below the conduction-band bottom. (+1/−1) lies 2.46 eV above the valence-band top and 3.12 eV below the conduction-band bottom. It takes more than one electron at once (negative U), and there the charge 0 lies 0.55 eV higher.", "Counting from the valence-band top, the study from r²SCAN's energies, in the same gap, has (+3/+2) at 1.57 eV; (+2/+1) at 1.78 eV; (+1/−1) at 2.34 eV.", "At a charge of −1, it has 3 Pr at 2.65 to 2.90 Å, 2 Se at 2.75 to 2.84 Å and 6 O at 2.80 to 3.09 Å, where F had 3 Pr at 2.33 to 2.46 Å and 5 O at 2.65 to 3.22 Å, and lies 0.9 Å off the site, and 2 O atoms have moved 0.7 Å away from the defect's site. At a charge of +1, it has 1 O at 1.71 Å, where F had 3 Pr at 2.33 to 2.46 Å and 2 O at 2.65 to 2.69 Å (of which 3 Pr are now 2.73 to 3.99 Å away and 2 O are now 3.17 to 3.65 Å away), and lies 1.5 Å off the site, and 2 O atoms have moved 0.8 to 1.1 Å off their sites. At a charge of +2, with one unpaired electron and 59% of the atoms' spin on one Se, it has 2 O at 1.54 to 1.66 Å, where F had 3 Pr at 2.33 to 2.46 Å and 2 O at 2.65 to 2.69 Å (of which 3 Pr are now 2.84 to 4.28 Å away and 2 O are now 3.52 to 3.84 Å away), and lies 1.7 Å off the site, and one Pr atom has moved 0.9 Å away from the defect's site. At a charge of +3, it has 2 O at 1.61 to 1.65 Å, where F had 3 Pr at 2.33 to 2.46 Å and 2 O at 2.65 to 2.69 Å (of which 3 Pr are now 2.87 to 4.19 Å away and 2 O are now 3.48 to 3.76 Å away), and lies 1.7 Å off the site, and one Pr atom has moved 0.9 Å away from the defect's site.", "No charge more positive than +3 was calculated, though it may reach one, so a level may be missing. Only the nearest neighbours are listed, so longer bonds may be left out.", "HSE06 often makes so wide a gap too narrow, by a few tenths of an eV or, in the widest, by over 2 eV, so levels may lie further from one edge or both than is given, and one just inside the true gap may be missed."], "on_the_method": {"known_error": "Only two deep acceptors' levels were checked, which were 0.06 and 0.13 eV deeper than measured."}}, "run_times": {"this_property": ["Our DFT code, r²SCAN single point (56 atoms, 18 k-points): 17 s on 16 vCPUs (AMD EPYC).", "Our DFT code, HSE06 single point with band energies (56 atoms, 8 k-points, bands at 5 k-points): 8.6 min on 32 vCPUs (AMD EPYC).", "Our DFT code, r²SCAN single point with band energies (56 atoms, 24 k-points, bands at 4 k-points): 16 s on 16 vCPUs (AMD EPYC).", "Our DFT code, r²SCAN DFPT Γ-point phonons, permittivity and Born charges with their ground state (56 atoms, 18 k-points, 32-point k-mesh for the field's response in a reduced basis): 3.9 h on 16 vCPUs (AMD EPYC).", "pydefect, finite-size charge corrections, 21 runs: 2 to 4 s each on 4 vCPUs (AMD EPYC), summing to 57 s.", "Its runs, timed or not, include those on the perfect crystal, and the semilocal search for the defect's structures."]}}